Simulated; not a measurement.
{"series": "The ions of MoCpₙBr2, in the gas", "what_changes": "the number of Cp ligands, n", "about": "These values are gathered from the members' own records, and the series may have further members that aren't given here. A pair of members is compared in the methods that have both. The methods disagree on it if two put it in opposite orders, each by more than any stated margin, and it's otherwise too close to tell if one is within that margin. Signs are counted likewise. A percentage is null where the mean size is within the margin. Agreement between methods doesn't show that they're right.", "quantities": [{"quantity": "the vertical ionisation energy, in eV", "methods_and_checks": ["Single points in PySCF, in a triple-zeta basis with diffuse functions (quadruple zeta for CCSD(T)), on ωB97X-D3(BJ) structures, with a shared spin–orbit shift and, unless the value is vertical, zero-point energy. A member may never have been made. The check that follows covers only the members that are marked as within it. On 24 measured vertical ionisation energies of transition metals' compounds (d⁰ and d¹⁰ halides and oxides, metallocenes and two carbonyls), ωB97M-V is off by a mean of 0.22 eV (2.3%), which passes the limit of 5% that was set beforehand, as do its trends."], "members": [{"member": "MoBr2", "ωB97M-V": 8.71, "PBE0-D3(BJ)": 8.57, "r²SCAN-D4": 8.4, "B2GP-PLYP-D3(BJ)": 8.45, "CCSD(T)": 8.53}, {"member": "MoCpBr2", "ωB97M-V": 7.6, "PBE0-D3(BJ)": 7.42, "r²SCAN-D4": 7.25, "B2GP-PLYP-D3(BJ)": 7.28, "CCSD(T)": 7.44}, {"member": "MoCp2Br2", "ωB97M-V": 6.9, "PBE0-D3(BJ)": 6.69, "r²SCAN-D4": 6.59, "B2GP-PLYP-D3(BJ)": 6.69}], "agreement": {"margin": 0.05, "all methods": {"on_each_member's_sign": {"agree": 3, "disagree": 0}, "on_each_pair's_order": {"agree": 3, "disagree": 0}}, "PBE0-D3(BJ) against ωB97M-V": {"on_each_member's_sign": {"agree": 3, "disagree": 0}, "on_each_pair's_order": {"agree": 3, "disagree": 0}, "mean_difference": -0.177, "mean_absolute_difference_as_percent_of_the_mean_size": 2.3, "mean_absolute_difference_in_changes_between_members_as_percent_of_their_mean_size": 3.9}, "r²SCAN-D4 against ωB97M-V": {"on_each_member's_sign": {"agree": 3, "disagree": 0}, "on_each_pair's_order": {"agree": 3, "disagree": 0}, "mean_difference": -0.323, "mean_absolute_difference_as_percent_of_the_mean_size": 4.2, "mean_absolute_difference_in_changes_between_members_as_percent_of_their_mean_size": 2.2}, "B2GP-PLYP-D3(BJ) against ωB97M-V": {"on_each_member's_sign": {"agree": 3, "disagree": 0}, "on_each_pair's_order": {"agree": 3, "disagree": 0}, "mean_difference": -0.263, "mean_absolute_difference_as_percent_of_the_mean_size": 3.4, "mean_absolute_difference_in_changes_between_members_as_percent_of_their_mean_size": 6.1}, "CCSD(T) against ωB97M-V": {"on_each_member's_sign": {"agree": 2, "disagree": 0}, "on_each_pair's_order": {"agree": 1, "disagree": 0}, "mean_difference": -0.17, "mean_absolute_difference_as_percent_of_the_mean_size": 2.1, "mean_absolute_difference_in_changes_between_members_as_percent_of_their_mean_size": 1.8}}}, {"quantity": "the adiabatic ionisation energy, in eV", "methods_and_checks": ["Single points in PySCF, in a triple-zeta basis with diffuse functions (quadruple zeta for CCSD(T)), on ωB97X-D3(BJ) structures, with a shared spin–orbit shift and, unless the value is vertical, zero-point energy. A member may never have been made. Each ion has the lowest form that any start reached. Other isomers weren't searched for, and may lie lower. The check that follows covers only the members that are marked as within it. On 23 measured adiabatic ionisation energies of transition metals' compounds (small oxides, carbonyls, Cp compounds and three monofluorides), ωB97M-V is off by a mean of 0.22 eV (2.9%), which passes the limit of 5% that was set beforehand, as do its trends."], "members": [{"member": "MoBr2", "ωB97M-V": 8.54, "PBE0-D3(BJ)": 8.42, "r²SCAN-D4": 8.3, "B2GP-PLYP-D3(BJ)": 8.31, "CCSD(T)": 8.42}, {"member": "MoCpBr2", "ωB97M-V": 7.34, "PBE0-D3(BJ)": 7.17, "r²SCAN-D4": 7.05, "B2GP-PLYP-D3(BJ)": 7.03, "CCSD(T)": 7.21}, {"member": "MoCp2Br2", "ωB97M-V": 6.72, "PBE0-D3(BJ)": 6.52, "r²SCAN-D4": 6.43, "B2GP-PLYP-D3(BJ)": 6.5}], "agreement": {"margin": 0.05, "all methods": {"on_each_member's_sign": {"agree": 3, "disagree": 0}, "on_each_pair's_order": {"agree": 3, "disagree": 0}}, "PBE0-D3(BJ) against ωB97M-V": {"on_each_member's_sign": {"agree": 3, "disagree": 0}, "on_each_pair's_order": {"agree": 3, "disagree": 0}, "mean_difference": -0.163, "mean_absolute_difference_as_percent_of_the_mean_size": 2.2, "mean_absolute_difference_in_changes_between_members_as_percent_of_their_mean_size": 4.4}, "r²SCAN-D4 against ωB97M-V": {"on_each_member's_sign": {"agree": 3, "disagree": 0}, "on_each_pair's_order": {"agree": 3, "disagree": 0}, "mean_difference": -0.273, "mean_absolute_difference_as_percent_of_the_mean_size": 3.6, "mean_absolute_difference_in_changes_between_members_as_percent_of_their_mean_size": 2.7}, "B2GP-PLYP-D3(BJ) against ωB97M-V": {"on_each_member's_sign": {"agree": 3, "disagree": 0}, "on_each_pair's_order": {"agree": 3, "disagree": 0}, "mean_difference": -0.253, "mean_absolute_difference_as_percent_of_the_mean_size": 3.4, "mean_absolute_difference_in_changes_between_members_as_percent_of_their_mean_size": 4.9}, "CCSD(T) against ωB97M-V": {"on_each_member's_sign": {"agree": 2, "disagree": 0}, "on_each_pair's_order": {"agree": 1, "disagree": 0}, "mean_difference": -0.125, "mean_absolute_difference_as_percent_of_the_mean_size": 1.6, "mean_absolute_difference_in_changes_between_members_as_percent_of_their_mean_size": 0.8}}}, {"quantity": "the adiabatic electron affinity, in eV", "methods_and_checks": ["Single points in PySCF, in a triple-zeta basis with diffuse functions (quadruple zeta for CCSD(T)), on ωB97X-D3(BJ) structures, with a shared spin–orbit shift and, unless the value is vertical, zero-point energy. A member may never have been made. Each ion has the lowest form that any start reached. Other isomers weren't searched for, and may lie lower. The check that follows covers only the members that are marked as within it. On 36 measured adiabatic electron affinities of transition metals' compounds (mostly oxides and carbonyls, with only two halides), ωB97M-V is off by a mean of 0.20 eV (9.8%), which passes the limit of 12% that was set beforehand, as do its trends."], "members": [{"member": "MoBr2", "ωB97M-V": 2.59, "PBE0-D3(BJ)": 2.59, "r²SCAN-D4": 2.54, "B2GP-PLYP-D3(BJ)": 2.56, "CCSD(T)": 2.68}, {"member": "MoCpBr2", "ωB97M-V": 1.91, "PBE0-D3(BJ)": 1.74, "r²SCAN-D4": 1.72, "B2GP-PLYP-D3(BJ)": 1.87, "CCSD(T)": 1.94}, {"member": "MoCp2Br2", "note": "MoCp2Br2⁻ has 1 stretched or broken Mo–Br bond (4.76 Å). Without the long bond, its pieces are C10H10BrMo (Hirshfeld charge -0.26) and Br (Hirshfeld charge -0.73). So this value isn't comparable with an intact ion's.", "ωB97M-V": 1.87, "PBE0-D3(BJ)": 1.77, "r²SCAN-D4": 1.78, "B2GP-PLYP-D3(BJ)": 1.52}], "agreement": {"margin": 0.05, "all methods": {"on_each_member's_sign": {"agree": 3, "disagree": 0}, "on_each_pair's_order": {"agree": 2, "disagree": 1}}, "PBE0-D3(BJ) against ωB97M-V": {"on_each_member's_sign": {"agree": 3, "disagree": 0}, "on_each_pair's_order": {"agree": 2, "disagree": 0, "too_close_to_tell": 1}, "mean_difference": -0.09, "mean_absolute_difference_as_percent_of_the_mean_size": 4.2, "mean_absolute_difference_in_changes_between_members_as_percent_of_their_mean_size": 23.6}, "r²SCAN-D4 against ωB97M-V": {"on_each_member's_sign": {"agree": 3, "disagree": 0}, "on_each_pair's_order": {"agree": 2, "disagree": 0, "too_close_to_tell": 1}, "mean_difference": -0.11, "mean_absolute_difference_as_percent_of_the_mean_size": 5.2, "mean_absolute_difference_in_changes_between_members_as_percent_of_their_mean_size": 19.4}, "B2GP-PLYP-D3(BJ) against ωB97M-V": {"on_each_member's_sign": {"agree": 3, "disagree": 0}, "on_each_pair's_order": {"agree": 2, "disagree": 0, "too_close_to_tell": 1}, "mean_difference": -0.14, "mean_absolute_difference_as_percent_of_the_mean_size": 6.6, "mean_absolute_difference_in_changes_between_members_as_percent_of_their_mean_size": 44.4}, "CCSD(T) against ωB97M-V": {"on_each_member's_sign": {"agree": 2, "disagree": 0}, "on_each_pair's_order": {"agree": 1, "disagree": 0}, "mean_difference": 0.06, "mean_absolute_difference_as_percent_of_the_mean_size": 2.7, "mean_absolute_difference_in_changes_between_members_as_percent_of_their_mean_size": 8.8}}}, {"quantity": "the peak of the total cross section for ionisation by electrons, in Å²", "methods_and_checks": ["The binary-encounter-Bethe (BEB) model, on PySCF's Hartree–Fock orbitals with its threshold moved to DFT's ionisation energy, or on G₀W₀'s levels from ωB97X-D3(BJ). Both have core potentials beyond Ne. On 1 measured peak cross section of a transition metal's compound, BEB on Hartree–Fock's levels is off by 0.30 Å² (2.0%), but that is too few to judge."], "members": [{"member": "MoBr2", "BEB on Hartree–Fock's levels": 12.8, "BEB on G₀W₀'s levels": 14.6}, {"member": "MoCpBr2", "BEB on Hartree–Fock's levels": 22.6, "BEB on G₀W₀'s levels": 26.3}, {"member": "MoCp2Br2", "BEB on Hartree–Fock's levels": 34.7, "BEB on G₀W₀'s levels": 40.1}], "agreement": {"BEB on G₀W₀'s levels against BEB on Hartree–Fock's levels": {"on_each_member's_sign": {"agree": 3, "disagree": 0}, "on_each_pair's_order": {"agree": 3, "disagree": 0}, "mean_difference": 3.63, "mean_absolute_difference_as_percent_of_the_mean_size": 15.5, "mean_absolute_difference_in_changes_between_members_as_percent_of_their_mean_size": 16.4}}}, {"quantity": "the mean static electronic polarisability, in Å³", "methods_and_checks": ["ωB97M-V without its VV10 term, in PySCF, with all electrons in x2c-TZVPPall and diffuse functions. The polarisability is the electronic part alone, from the dipole in small static fields. The check that follows covers only the members that are marked as within it. On 16 measured polarisabilities (of hydrides, halides, three metallocenes and OsO4), ωB97M-V is off by a mean of 0.31 Å³ (3.6%), which passes the limit of 6% that was set beforehand, as do its trends."], "members": [{"member": "MoBr2", "ωB97M-V": 13.2}, {"member": "MoCpBr2", "ωB97M-V": 20.3}, {"member": "MoCp2Br2", "ωB97M-V": 26.9}]}]}